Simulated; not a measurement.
{"formula": "BeCN2", "space_group": "I-4m2", "property": "relaxed structure and formation energy", "method": {"name": "r²SCAN", "program": "dft", "known_error": "On compounds other than oxides and halides in our tests, it missed measured formation enthalpies by 0.06 eV per atom and volumes by 1.6% on average. Its competing phases and elements may have used one too. Put on one zero, their energies agreed within 0.13 meV per atom in nine of ten, but about one magnetic run in fifty ended in another state."}, "notes": ["A learned potential took the relaxation's first steps, and DFT finished it. No distortion of lower symmetry was looked for, except any that an order of spins or orbitals brings, so the crystal may be unstable against one.", "The hull is built from a list of measured and predicted phases of these elements, in the same method. Most of those were relaxed by a learned potential and then loosely by DFT, which in a few left the potential's cell as it was.", "The formation energy is relative to hcp Be, graphite and N₂ molecules.", "The gap in r²SCAN is typically 20 to 30% too narrow, by our tests."], "structure": {"cell": {"a": 2.97, "c": 8.571}, "sites": [["Be", "2a", 0, 0, 0], ["C", "2c", 0, 0.5, 0.25], ["N", "4f", 0, 0.5, 0.1076]], "relaxed_in": "r²SCAN", "before_relaxation": {"source": "a calculated one from the Alexandria database", "space_group": "I-4m2", "cell": {"a": 2.994, "c": 8.603}, "sites": [["Be", "2a", 0, 0, 0], ["C", "2c", 0, 0.5, 0.25], ["N", "4f", 0, 0.5, 0.107]]}}, "values": {"formation_energy_eV_per_atom": -0.538, "energy_above_hull_meV_per_atom": 57, "cohesive_energy_eV_per_atom": 5.79, "band_gap_eV": 4.13, "gap_is_direct": false, "least_direct_gap_eV": 4.59, "density_g_per_cm3": 2.15, "volume_Å3_per_atom": 9.45, "magnetic_order": "none", "dimensions_of_bonding": 3, "is_polar": false, "nearest_neighbours_Å": {"C–N": 1.22, "Be–N": 1.75}, "neighbours": {"Be": "4 N at 1.75 Å [BeN₄ tetrahedron, angles 106 to 116°]", "C": "2 N at 1.22 Å (180° apart)", "N": "1 C at 1.22 Å and 2 Be at 1.75 Å"}, "shortest_distances_of_other_pairs_Å": {"Be–Be": 2.97}, "lowest_mixture_of_other_formulas": [{"formula": "Be3N2", "space_group": "Ia-3", "share_of_atoms": 0.417, "formation_energy_eV_per_atom": -1.219, "structure_is_from": "the Materials Project"}, {"formula": "N2", "space_group": "Pa-3", "share_of_atoms": 0.333, "formation_energy_eV_per_atom": -0.016, "structure_is_from": "the Materials Project"}, {"formula": "C", "share_of_atoms": 0.25}], "energy_above_that_mixture_meV_per_atom": -25}, "notes_on_the_results": {"notes": ["Through its 4 N, Be shares corners with 4 Be (Be–N–Be 116°). That count leaves out C.", "The crystal lies 57 meV per atom above another structure of this formula, one from our own calculations in space group Cmc2_1. That structure has a formation energy of −0.596 eV per atom and 7.5 Å³ per atom, and is listed with 8 atoms in its primitive cell. On its own mesh of k-points, that structure's gap is 1.4 eV in r²SCAN.", "No moments survive from a start with parallel spins.", "The band gap is indirect, from the zone-boundary point k = (0, 0, 1) to the zone-boundary point k = (0.5, 0.5, 0). The least direct gap lies at a point near k = (0.32, 0, 1). Here k is in the reciprocal axes of the conventional cell."]}, "run_times": {"relaxation_and_ground_state": ["The learned potential PET-MAD, first guess at the structure, which DFT may not use (4 atoms): 13 s on 4 vCPUs (Intel Xeon).", "r²SCAN single point, 2 runs (4 atoms): 5 s (243 k-points, spin-polarised) and 5 s (972 k-points) on 4 vCPUs (AMD EPYC).", "r²SCAN relaxation (4 atoms, 243 k-points, 7 steps): 6 s on 4 vCPUs (AMD EPYC).", "r²SCAN single point with band energies, 2 runs (4 atoms, 243 k-points): 4 s (bands at 14 k-points) and 6 s (bands at 154 k-points) on 4 vCPUs (AMD EPYC).", "Together these used 2.6 vCPU-minutes."]}}